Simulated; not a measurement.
{"formula": "Ba2Ag2HfSe5", "space_group": "C2/m", "property": "band gap under pressure", "method": {"name": "r²SCAN+rVV10, from cells of slightly less and more volume with the shape and atoms relaxed, at 0 K", "program": "dft", "known_error": "In our tests of r²SCAN on nine mostly stiff crystals without moments, the gap's dE/d ln V was on average 1.0 eV from the measured one and its dE/dP 7 meV per GPa, though a soft crystal's error per GPa can be many times that."}, "notes": ["The slopes leave out spin–orbit coupling, which can change them.", "The remaining notes are on the crystal's structure and ground state.", "r²SCAN+rVV10 puts Cu's and Ag's filled d levels too high, so such a compound's gap is typically 0.6 to 1.1 eV too narrow, and can close."], "values": {"gap_slope_with_pressure_meV_per_GPa": -39.6, "gap_slope_with_log_volume_eV": 2.25, "least_direct_gap_slope_with_log_volume_eV": 1.23, "hydrostatic_bulk_modulus_GPa": 56.8}, "structure": {"cell": {"a": 13.475, "b": 4.13, "c": 10.857, "beta": 119.36}, "sites": [["Ag", "4i", 0.3406, 0, 0.5734], ["Ba", "4i", 0.1528, 0, 0.7421], ["Hf", "2a", 0, 0, 0], ["Se", "2d", 0, 0.5, 0.5], ["Se", "4i", 0.1587, 0, 0.272], ["Se", "4i", 0.3917, 0, 0.0482]], "relaxed_in": "r²SCAN+rVV10", "starting_structure": "a calculated one, made by putting other elements into a structure from the Materials Project or the Crystallography Open Database and relaxing it with the learned potential PET-OMat"}, "ground_state": {"method": "r²SCAN+rVV10", "program": "dft", "energy_above_hull_meV_per_atom": 30, "band_gap_eV": 0.44, "band_gap_with_spin_orbit_eV": 0.41, "magnetic_order": "none"}, "notes_on_the_results": {"notes": ["With 2% less and more volume (steps of 0.02 in ln V), and the shape and atoms relaxed, the pressure changes by +1.19 and −1.08 GPa, which is a bulk modulus of 56.8 GPa. Each 1% of volume changes a by 0.59%, b by 0.27% and c by 0.23%, and the angles too.", "The r²SCAN+rVV10 gap changes by −46 meV when squeezed and by +44 meV when stretched, so dE/d ln V is 2.25 eV and dE/dP is −39.6 meV per GPa.", "The least direct gap changes by −25 meV when squeezed and by +24 meV when stretched, so its dE/d ln V is 1.23 eV and its dE/dP is −21.7 meV per GPa."]}, "run_times": {"this_property": ["r²SCAN+rVV10 relaxation in a fixed cell, 7 runs (10 atoms, 144 k-points): from 14 s (2 steps) to 26 s (4 steps) on 16 vCPUs (AMD EPYC), summing to 2.4 min.", "r²SCAN+rVV10 single point with band energies, 3 runs (10 atoms, 108 k-points, bands at 38 k-points): 9 to 12 s each on 16 vCPUs (AMD EPYC), summing to 33 s.", "Together these used 46 vCPU-minutes."]}}